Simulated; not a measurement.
{"title": "Selective deposition: a molecule's loss from a full layer of SiMe₃(NEt₂) [(diethylamino)trimethylsilane] on bare Ru(0001), by H₂O [water]", "notation": "A star marks what is bound to the surface. Where an atom or a bond is called the face's, it may be the layer's.", "scope": "Only a few sorts of loss were searched, and “the by-product” is whatever leaves the layer. The co-reactant has to react within the layer. Any that splits elsewhere on the metal and diffuses in is left out. No other isomer of what leaves was searched.", "series": [{"series": "Selective deposition: a molecule's loss from a layer of SiMe₃(NEt₂) [(diethylamino)trimethylsilane] on each surface, by H₂O [water]", "what_changes": "the surface"}, {"series": "Selective deposition: a molecule's loss from a layer of each inhibitor on bare Ru(0001), by H₂O [water]", "what_changes": "the inhibitor"}, {"series": "Selective deposition: a molecule's loss from a layer of SiMe₃(NEt₂) [(diethylamino)trimethylsilane] on bare Ru(0001), by each co-reactant", "what_changes": "the co-reactant"}], "method": {"slab": "The slab was cut from the bulk crystal, with 4 atomic layers. The lowest 2 are held at the bulk's places. Its pattern was then repeated in a wider cell. It carries a layer of SiC₇H₁₈N from SiMe₃(NEt₂), held by C–Ru and N–Ru bonds (SiMe₃(NEt₂) → SiC₇H₁₈N* + ½ H₂), with 3 in the cell, or 1.9 per nm². Learned potentials proposed that packing, and it's full by our own criterion. For each sort of loss up to three molecules were tried, from the half that the potential finds better held (or the nearest pairs, for a disulfide), and the easiest is given. A weaker one may go sooner, and the last ones later. For this record DFT relaxed all but the 50 held atoms of the slab's 181 (Ru₁₀₀Si₃C₂₁H₅₄N₃), in a periodic cell of 13.49 by 13.49 Å at 120° (1.57 nm²) that is 27.5 Å high.", "dft": "Plane-wave PAW DFT, with a cutoff of 540 eV (around which the plane waves fade out), a 2×2 mesh of k-points shifted from Γ by 0.5 and 0.5 of a step, Gaussian smearing of 0.2 eV and a dipole correction. Each gas is one molecule in a box, at the same cutoff. Structures were converged on r²SCAN+rVV10's own forces, to 0.03 eV/Å unless a doubt says otherwise, by our optimiser, in which a learned potential only chooses the next point. Each energy is then a single point with a search for lower electronic states, magnetic ones included. The values in optB88-vdW, rev-vdW-DF2 and RPBE are such single points on r²SCAN+rVV10's structures, and not those methods' own minima or saddles. RPBE has no dispersion term, so can put a state that dispersion binds, as it does a large adsorbed molecule, far too high.", "search_for_poses": "The bound state is the lowest unreacted one that the searches for reactions met, so only places near the reacting sites were tried.", "search_for_reactions": "The sorts of reaction were chosen by rule, from the molecule's groups and the face's sites. Each was searched with the potential PET-MAD (PET-MAD-S 1.6, learned from r²SCAN without spin), with D3(BJ) added, from many docked starts at a few sites of each kind, by climbing from half-made bonds and by driving them. DFT followed the likeliest paths of the likeliest sorts, going by their tops and by how firmly their products are held. A product is its own path's, and a lower one may lie at another site. A saddle has a negative curvature in DFT, and was followed down on both sides. No barrier was searched for between the gas, the bound state and a path's own start. A lower path, or another reaction altogether, may exist.", "warnings": "The optimiser's points go through the program's interface for dynamics, which can warn of a trajectory's energy whenever the search jumps to an unrelated structure. A real change of electronic state at a given structure shows against its single point, and is then listed as a doubt.", "states": "All of these are r²SCAN+rVV10's, unless a key names another method. An atom's number is its place in the cell, and a bonded neighbour is any atom within about 1.3 times the sum of the covalent radii, which at a saddle can be a mere contact. Energies count from the surface before the step, with any arriving gas far away. An imaginary wavenumber is from DFT's curvature along a direction that the optimiser's model gave, so its size is a lower limit. Where a molecule has no bound empty level, its LUMO is a state of its box. A d band's centre is taken from 10 eV below the Fermi level to 5 eV above. The dipole is the whole cell's, and is positive where its positive end is on top. Lists of vibrations hold the other atoms still, and so can give a smaller imaginary one. Positions are those of the molecule and the atoms that hold it, with the vacuum along +z."}, "known_errors": ["This method's transition states missed our check against measurements: r²SCAN+rVV10 put 18 of 19, mostly of small molecules on silicon and metals, lower against the gas than experiments do, and was off by 0.38 eV on average (76% of their mean size, or 3.7 decades in a rate at 250 °C), and rev-vdW-DF2 by 0.30 eV (59%). A second check judged r²SCAN+rVV10's mean errors by pass marks that we fixed beforehand. Its measurements are mostly of small molecules, and its desorptions mostly of weakly bound ones, near 200 K. The 55 free-energy barriers to desorption from metals were 22% off, mostly too high, which passes, but is no better than guessing one value for all (rev-vdW-DF2 was 30% off, mostly too low, and misses). Without Au and Ag r²SCAN+rVV10's error is 32%, which would miss. The 31 on bare oxides and graphite were 18% off, which passes (rev-vdW-DF2 was 29% off, and misses). The 20 prefactors of desorption were 1.5 decades off, mostly too high, which only just passes, but is no better than guessing one value for all. The 16 free-energy barriers to a first reaction on metals were 26% off, mostly too low, which misses (rev-vdW-DF2 was 26% off, mostly too low, and misses). The 14 free-energy barriers to a layer's decomposition on metals were 51% off, mostly too high, which misses, and is no better than guessing one value for all (rev-vdW-DF2 was 50% off, and misses). The worst was four times too high, in a perfect layer that left its fragments no free site, and 3 more layers gave no value. The 10 chances that a precursor reacts at a collision were 4.2 decades off, too high in 8, which misses, and is no better than guessing one value for all (rev-vdW-DF2 was 4.0 decades off, too high in 8, and misses). About half of those references are our estimates from the dose that saturates a face, whereas the calculation is for its best site. The 12 chances that H₂ or CH₄ reacts at a collision with a metal were 1.6 decades off, too high in 12, which passes (rev-vdW-DF2 was 1.0 decades off, too high in 10, and passes). The 43 full layers' densities were 27% off, which misses. On metals the outcome was right for 42 of 43 molecules that react on heating, and 18 of 27 that leave whole, which misses. Another 5 of its slowest cases hadn't ended. No rate was checked for a precursor of Mo, Ru or Hf, on a native oxide, or for any precursor on a layer.", "Outside the rates, energies are electronic ones, extrapolated to no smearing, with no zero-point, thermal or entropy terms and no spin–orbit coupling. They hold for this slab and coverage, and the slab's size wasn't varied for this case.", "The layer is one small, perfect patch, and its neighbours' rearranging adds noise to every energy. A molecule beside a gap, a step or an earlier loss may go much sooner. One that has made further bonds to the face or to its neighbours, which this layer leaves out, may go much later.", "These are calculated steps on ideal slabs, and no forecast of whether or where a film grows, even where the methods agree. A rule that we built on such steps called 22 of 50 published cases of selective deposition rightly (44%), where always saying “no selectivity” gets 25."], "doubts": ["Some of these results are doubtful; see the notes after them."], "binding": {"value": {"quantity": "adsorption energy, which is negative where it binds. With its sign turned it's the barrier to desorption, if none lies in the way of adsorption", "eV": {"r²SCAN+rVV10": -0.17, "optB88-vdW": -0.16, "rev-vdW-DF2": -0.04, "RPBE": 0.91}, "agreement": "The slab's 3 methods with dispersion agree on the sign, and span 0.13 eV, or 76% of r²SCAN+rVV10's value. RPBE, without dispersion, has the opposite sign to r²SCAN+rVV10."}, "held_by": "no bond or hydrogen bond, going by distances", "shortest_distances_Å": {"its H to the face's Ru": 2.7}, "states": {"the surface alone": {"bonded_neighbours_Å": {"Ru87": "9 Ru at 2.55 to 2.71", "H164": "C163 1.10"}, "bader_charges_e": {"Ru87": -0.05, "H164": 0.01}, "work_function_eV": 3.22, "d_band_centres_from_the_fermi_level_eV": {"Ru87": -1.7}, "dipole_e_Å": 1.69}, "the free molecule": {"bonded_neighbours_Å": {"O182": "H183 0.96, H184 0.96", "H183": "O182 0.96"}, "bader_charges_e": {"O182": -1.13, "H183": 0.57}, "homo_lumo_gap_eV": {"r²SCAN+rVV10": 7.22}}, "the bound molecule": {"bonded_neighbours_Å": {"Ru87": "9 Ru at 2.55 to 2.72", "H164": "C163 1.09", "O182": "H184 0.96, H183 0.98", "H183": "O182 0.98"}, "bader_charges_e": {"Ru87": -0.12, "H164": 0.07, "O182": -1.19, "H183": 0.55, "sum over the atoms from the gas": -0.07}, "work_function_eV": 3.18, "dipole_e_Å": 1.72}}, "vibrations": {"method": "r²SCAN+rVV10, harmonic, with imaginary wavenumbers written as negative", "moving_atoms": "H5O", "zero_point_energy_less_the_reactants_eV": 0.1, "wavenumbers_per_cm": [3799, 3465, 2886, 2752, 2630, 1614, 1099, 1010, 996, 929, 883, 868, 495, 299, 270, 151, 107, 96]}, "positions_Å": "Ru87 6.72 5.47 12.29; C163 6.86 2.61 15.69; H164 6.64 3.67 15.85; O182 5.63 5.62 15.76; H183 5.71 5.47 14.80; H184 5.91 6.54 15.86"}, "reactions": [{"sort": "the group's replacement by the co-reactant", "equation": "C₇H₁₈NSi* + H₂O → SiMe₃(NEt₂) + OH*", "reacting_bonds": {"where_the_path's_search_began": "at a Ru atom bonded to one C and nine Ru, for the second molecule that was tried", "bonds_to_form": ["H183–C133"], "bonds_to_break": ["O182–H183"], "pairs_that_the_search_drew_together": ["O182–Ru92"], "bonds_free_to_break_or_stay": ["C133–Ru88", "C133–Ru92", "C133–Ru93", "N142–Ru89"]}, "outcome": "One saddle was found on the path.", "doubts": ["Some of these results are doubtful; see the notes after them."], "values": [{"quantity": "barrier, from the bound molecule to the highest saddle", "eV": {"r²SCAN+rVV10": 0.69, "optB88-vdW": 0.79, "rev-vdW-DF2": 0.73, "RPBE": 0.96}, "agreement": "The slab's 3 methods with dispersion span 0.10 eV, or 14% of r²SCAN+rVV10's value."}, {"quantity": "energy of the highest saddle, from the reactants apart", "eV": {"r²SCAN+rVV10": 0.52, "optB88-vdW": 0.63, "rev-vdW-DF2": 0.69, "RPBE": 1.87}, "agreement": "The slab's 3 methods with dispersion agree on the sign, and span 0.17 eV, or 33% of r²SCAN+rVV10's value. RPBE, without dispersion, has the same sign as r²SCAN+rVV10."}, {"quantity": "reaction energy with all the products on the surface, from the reactants apart", "eV": {"r²SCAN+rVV10": -0.51, "optB88-vdW": -0.62, "rev-vdW-DF2": -0.41, "RPBE": 0.07}, "agreement": "The slab's 3 methods with dispersion agree on the sign, and span 0.21 eV, or 41% of r²SCAN+rVV10's value. RPBE, without dispersion, has the opposite sign to r²SCAN+rVV10."}, {"quantity": "reaction energy with the by-product in the gas, from the reactants apart", "eV": {"r²SCAN+rVV10": 0.61, "optB88-vdW": 0.64, "rev-vdW-DF2": 0.53, "RPBE": -0.95}, "agreement": "The slab's 3 methods with dispersion agree on the sign, and span 0.11 eV, or 18% of r²SCAN+rVV10's value. RPBE, without dispersion, has the opposite sign to r²SCAN+rVV10."}, {"quantity": "desorption energy of the by-product, which includes the surface's relaxation afterwards, with no barrier searched for", "eV": {"r²SCAN+rVV10": 1.12, "optB88-vdW": 1.26, "rev-vdW-DF2": 0.94, "RPBE": -1.03}, "agreement": "The slab's 3 methods with dispersion agree on the sign, and span 0.32 eV, or 29% of r²SCAN+rVV10's value. RPBE, without dispersion, has the opposite sign to r²SCAN+rVV10."}], "states": [{"state": "the path's start", "is": "a minimum", "energy_eV": 0.06, "lengths_Å": {"H183–C133": 2.08, "O182–H183": 0.97, "O182–Ru92": 3.19, "C133–Ru88": 3.68, "C133–Ru92": 3.64, "C133–Ru93": 2.16, "N142–Ru89": 2.45}, "other_bonds_since_the_reactants": "Ru88–O182 formed, and Ru88–H134 parted"}, {"state": "the saddle", "is": "a saddle", "energy_eV": 0.52, "lengths_Å": {"H183–C133": 1.37, "O182–H183": 1.23, "O182–Ru92": 3.12, "C133–Ru88": 3.58, "C133–Ru92": 3.66, "C133–Ru93": 2.34, "N142–Ru89": 2.57}, "angles_deg": {"O182–H183–C133": 167, "Ru88–C133–H183": 30, "Ru92–C133–H183": 52, "Ru93–C133–H183": 78}, "imaginary_wavenumber_per_cm": 1222, "bonded_neighbours_Å": {"Ru88": "O182 2.14, 9 Ru at 2.56 to 2.78", "Ru89": "9 Ru at 2.62 to 2.78", "Ru92": "9 Ru at 2.53 to 2.74", "Ru93": "C133 2.34, 9 Ru at 2.60 to 2.74", "C133": "H134 1.09, H135 1.12, H183 1.37, Si128 1.84, Ru93 2.34", "N142": "C143 1.47, C141 1.48, Si128 1.81", "O182": "H184 0.97, H183 1.23, Ru88 2.14", "H183": "O182 1.23, C133 1.37"}, "bader_charges_e": {"Ru88": 0.18, "Ru89": 0.07, "Ru92": -0.04, "Ru93": 0.09, "C133": -1.18, "N142": -1.42, "O182": -1.15, "H183": 0.47}, "work_function_eV": 3.07, "dipole_e_Å": 1.8, "other_bonds_since_the_reactants": "Ru88–H134 parted"}, {"state": "the path's end", "is": "a minimum", "energy_eV": -0.51, "lengths_Å": {"H183–C133": 1.1, "O182–H183": 3.18, "O182–Ru92": 2.98, "C133–Ru88": 4.28, "C133–Ru92": 4.63, "C133–Ru93": 3.58, "N142–Ru89": 3.68}, "bonded_neighbours_Å": {"Ru88": "O182 2.15, 9 Ru at 2.59 to 2.73", "Ru89": "9 Ru at 2.57 to 2.73", "Ru92": "9 Ru at 2.53 to 2.72", "Ru93": "9 Ru at 2.56 to 2.73", "C133": "H135 1.09, H134 1.09, H183 1.10, Si128 1.87", "N142": "C141 1.45, C143 1.45, Si128 1.74", "O182": "H184 0.97, Ru88 2.15, Ru87 2.16", "H183": "C133 1.10"}, "bader_charges_e": {"Ru88": 0.15, "Ru89": -0.04, "Ru92": -0.04, "Ru93": -0.06, "C133": -0.75, "N142": -1.53, "O182": -1.11, "H183": 0.01}, "work_function_eV": 3.32, "dipole_e_Å": 1.6, "other_bonds_since_the_reactants": "Ru87–O182 and Ru88–O182 formed, and Ru88–H134 parted"}, {"state": "the surface after the step", "is": "a minimum", "lengths_Å": {"O182–Ru92": 3.01}, "bonded_neighbours_Å": {"Ru88": "O182 2.14, 9 Ru at 2.60 to 2.73", "Ru89": "9 Ru at 2.57 to 2.73", "Ru92": "9 Ru at 2.53 to 2.72", "Ru93": "9 Ru at 2.56 to 2.72", "O182": "H184 0.97, Ru88 2.14, Ru87 2.15"}, "bader_charges_e": {"Ru88": 0.15, "Ru89": -0.07, "Ru92": -0.05, "Ru93": -0.09, "O182": -1.1}, "work_function_eV": 3.28, "dipole_e_Å": 1.63, "other_bonds_since_the_reactants": "Ru77–N169, Ru87–O182 and Ru88–O182 formed"}, {"state": "the leaving gas", "is": "a molecule of SiC₇H₁₉N", "lengths_Å": {"H183–C133": 1.09}, "bonded_neighbours_Å": {"C133": "H135 1.09, H183 1.09, H134 1.09, Si128 1.88", "N142": "C143 1.45, C141 1.46, Si128 1.73", "H183": "C133 1.09"}, "bader_charges_e": {"C133": -0.72, "N142": -1.53, "H183": -0.01}, "homo_lumo_gap_eV": {"r²SCAN+rVV10": 4.64}}], "vibrations_at_its_top": {"method": "r²SCAN+rVV10, harmonic, with imaginary wavenumbers written as negative", "moving_atoms": "C7H22NOSi", "zero_point_energy_less_the_reactants_eV": -0.05, "wavenumbers_per_cm": [3618, 3123, 3120, 3115, 3114, 3106, 3100, 3091, 3084, 3052, 3041, 3033, 3026, 3009, 2919, 2843, 2782, 2688, 2686, 2671, 2506, 1507, 1493, 1491, 1481, 1474, 1454, 1449, 1442, 1435, 1418, 1412, 1400, 1388, 1377, 1342, 1317, 1298, 1289, 1270, 1261, 1253, 1193, 1144, 1129, 1091, 1081, 1051, 1041, 1019, 944, 934, 918, 899, 896, 888, 840, 824, 812, 801, 766, 756, 709, 681, 677, 663, 607, 591, 575, 540, 484, 400, 370, 351, 329, 308, 300, 284, 257, 242, 230, 225, 210, 193, 186, 173, 152, 138, 126, 124, 115, 84, 65, 60, 45, -1226]}, "positions_Å": {"the saddle": "Ru88 4.10 5.45 12.31; Ru89 1.32 5.43 12.38; Ru92 5.44 7.82 12.27; Ru93 2.70 7.80 12.36; Si128 1.49 6.76 15.69; C129 2.22 6.52 17.40; H130 2.49 7.51 17.79; H131 3.14 5.94 17.37; H132 1.55 6.06 18.12; C133 2.70 7.73 14.70; H134 3.42 8.28 15.31; H135 2.10 8.53 14.21; C136 -0.10 7.73 15.82; H137 -0.92 7.24 16.33; H138 -0.45 8.04 14.82; H139 0.14 8.65 16.36; C140 1.86 3.27 16.52; C141 2.08 4.07 15.24; N142 1.12 5.16 14.93; C143 -0.28 4.72 15.06; C144 -0.90 4.59 16.46; H145 1.69 3.90 17.39; H146 1.02 2.58 16.42; H147 2.75 2.68 16.70; H148 3.08 4.50 15.23; H149 2.03 3.34 14.40; H150 -0.90 5.45 14.50; H151 -0.39 3.76 14.53; H152 -0.82 3.57 16.86; H153 -0.45 5.26 17.19; H154 -1.96 4.84 16.40; O182 4.39 5.80 14.40; H183 3.60 6.74 14.39; H184 5.27 6.19 14.48", "the surface after the step": "Ru87 6.68 5.49 12.33; Ru88 4.08 5.45 12.35; Ru89 1.35 5.44 12.30; Ru92 5.39 7.84 12.27; Ru93 2.69 7.79 12.29; O182 5.38 5.41 14.04; H184 5.32 6.25 14.51"}, "notes_on_the_results": {"doubts": ["By the surface after the step, Ru77–N169 formed too. The energies include that."]}}], "rates": {"about": "Rates are by transition-state theory, from each named method's energies on r²SCAN+rVV10's structures, with a value for each temperature. The spread is the range of the methods' logarithms. rev-vdW-DF2 and optB88-vdW are close kin, so their agreement shows little. Gases are ideal, with their translation, rigid rotation, symmetry number and spin. Calculated vibrations are r²SCAN+rVV10's harmonic ones, of the whole molecule and of the surface's light atoms that it engages. A small imaginary one counts as real, and any under 50 cm⁻¹ is raised to that. Every site is taken to cover 0.2 nm², to match the calculated one, to ignore its neighbours and to trap each molecule that strikes it while it's empty. Desorption follows from that by detailed balance. “At once” marks a constant over kT/h, about 10¹³ s⁻¹, where this theory fails and no spread is given. A reaction's rate is how fast an unreacted site is converted for good, if that were its only reaction. A layer's group that leaves as a molecule counts as lost only once it's in the gas. The rate includes the wait for a molecule, so it can't exceed the collisions, and methods that all reach that limit may still differ on the barrier. Tunnelling, other conformers and a weakly bound molecule's free gliding are left out, so the spread isn't the whole error. These are single steps on an ideal face, and not rates of growth.", "celsius": [150, 250, 350, 450], "gas_pressure_Pa": 10, "log10_collisions_with_a_site_per_second": [4.8, 4.7, 4.7, 4.7], "the_whole_molecule": {"vibrations": "calculated", "entropy_of_adsorption_J_per_mol_K_at_250_C_and_1_bar": -125, "desorption": {"log10_rate_constant_per_second": {"r²SCAN+rVV10": ["at once", "at once", "at once", "at once"], "rev-vdW-DF2": ["at once", "at once", "at once", "at once"], "optB88-vdW": ["at once", "at once", "at once", "at once"]}}, "log10_share_of_sites_taken_if_it_did_not_react": {"r²SCAN+rVV10": [-9.9, -10.0, -10.1, -10.1], "rev-vdW-DF2": [-11.4, -11.3, -11.1, -11.0], "optB88-vdW": [-10.0, -10.1, -10.2, -10.2], "spread": [1.5, 1.3, 1.0, 0.9]}}, "reactions": [{"equation": "C₇H₁₈NSi* + H₂O → SiMe₃(NEt₂) + OH*", "vibrations": "calculated", "over_its_transition_state_from_the_bound_molecule": {"log10_prefactor_per_second_at_250_C": 11.8, "arrhenius_activation_energy_eV_at_250_C": {"r²SCAN+rVV10": 0.52, "rev-vdW-DF2": 0.57, "optB88-vdW": 0.62}, "log10_rate_constant_per_second": {"r²SCAN+rVV10": [5.6, 6.8, 7.6, 8.2], "rev-vdW-DF2": [5.1, 6.3, 7.2, 7.9], "optB88-vdW": [4.4, 5.8, 6.8, 7.5], "spread": [1.2, 1.0, 0.8, 0.7]}}, "log10_reverse_rate_constant_per_second": {"r²SCAN+rVV10": [-0.1, 1.8, 3.2, 4.2], "rev-vdW-DF2": [-1.0, 1.2, 2.6, 3.7], "optB88-vdW": [-2.7, -0.3, 1.4, 2.6], "spread": [2.6, 2.1, 1.8, 1.6]}, "desorption_of_its_by_product": {"log10_prefactor_per_second_at_250_C": 17.6, "arrhenius_activation_energy_eV_at_250_C": {"r²SCAN+rVV10": 1.06, "rev-vdW-DF2": 0.87, "optB88-vdW": 1.2}, "log10_rate_constant_per_second": {"r²SCAN+rVV10": [5.0, 7.4, 9.0, 10.2], "rev-vdW-DF2": [7.2, 9.2, 10.5, 11.5], "optB88-vdW": [3.3, 6.0, 7.9, 9.2], "spread": [3.9, 3.2, 2.6, 2.3]}}, "log10_chance_that_a_colliding_molecule_reacts_before_it_leaves": {"r²SCAN+rVV10": [-9.1, -8.0, -7.2, -6.6], "rev-vdW-DF2": [-11.1, -9.7, -8.6, -7.8], "optB88-vdW": [-10.4, -9.1, -8.1, -7.4], "spread": [2.0, 1.7, 1.4, 1.2]}, "log10_rate_per_site_per_second": {"r²SCAN+rVV10": [-4.3, -3.3, -2.5, -2.0], "rev-vdW-DF2": [-6.4, -4.9, -3.9, -3.2], "optB88-vdW": [-5.6, -4.3, -3.4, -2.7], "spread": [2.1, 1.6, 1.4, 1.2]}}]}, "notes_on_the_results": {"doubts": ["The layer is crowded, in that its weakest molecule gains 0.8 eV less than a lone one in r²SCAN+rVV10. Any one molecule's loss can relieve that, so a fast loss may only thin the layer.", "The face has rearranged under the bound molecule, in that 2 of its Ru–C and 1 of its Ru–H bonds parted. The binding includes that, and no barrier to it was searched for."]}, "run_times": ["r²SCAN+rVV10 relaxation, with the learned potential PET-MAD choosing the steps, 8 runs (156 to 184 atoms): 277 to 1,067 s each on 16 vCPUs (AMD EPYC, Intel Xeon).", "r²SCAN+rVV10 single point, with a search for lower electronic states, 11 runs (156 to 184 atoms): 1,554 to 7,260 s each on 16 vCPUs (AMD EPYC, Intel Xeon).", "r²SCAN+rVV10 relaxation of a molecule in the DFT code, with the learned potential PET-MAD choosing the steps, 2 runs (3 to 28 atoms): 14 to 83 s each on 8 vCPUs (AMD EPYC, Intel Xeon).", "r²SCAN+rVV10 single point of a molecule in the DFT code, with a search for lower electronic states, 2 runs (3 to 28 atoms): 15 to 75 s each on 8 vCPUs (AMD EPYC, Intel Xeon).", "search for the step's paths with the learned potential PET-MAD and D3(BJ) (184 atoms): 2,400 s on 32 vCPUs (AMD EPYC).", "r²SCAN+rVV10 search for saddles and their ends in the DFT code, with the learned potential PET-MAD choosing the steps (184 atoms): 7,933 s on 16 vCPUs (Intel Xeon).", "anneals by molecular dynamics, and relaxations with a learned potential, and not DFT (156 atoms): 77 s on one shared H100.", "rev-vdW-DF2 single point of a molecule in the DFT code, with a search for lower electronic states, 2 runs (3 to 28 atoms): 9 to 76 s each on 8 vCPUs (AMD EPYC, Intel Xeon).", "optB88-vdW single point of a molecule in the DFT code, with a search for lower electronic states, 2 runs (3 to 28 atoms): 16 to 81 s each on 8 vCPUs (AMD EPYC, Intel Xeon).", "RPBE single point of a molecule in the DFT code, with a search for lower electronic states, 2 runs (3 to 28 atoms): 6 to 45 s each on 8 vCPUs (AMD EPYC, Intel Xeon).", "rev-vdW-DF2 single point, with a search for lower electronic states (181 atoms): 1,143 s on 16 vCPUs (AMD EPYC).", "optB88-vdW single point, with a search for lower electronic states (181 atoms): 2,415 s on 16 vCPUs (Intel Xeon).", "RPBE single point, with a search for lower electronic states (181 atoms): 932 s on 16 vCPUs (Intel Xeon).", "rev-vdW-DF2 single points on 4 structures in the DFT code, with a search for lower electronic states (184 atoms): 3,389 s on 16 vCPUs (AMD EPYC).", "optB88-vdW single points on 4 structures in the DFT code, with a search for lower electronic states (184 atoms): 3,112 s on 16 vCPUs (AMD EPYC).", "RPBE single points on 4 structures in the DFT code, with a search for lower electronic states (184 atoms): 2,580 s on 16 vCPUs (AMD EPYC).", "r²SCAN+rVV10 force constants by finite differences in the DFT code, 12 runs (156 to 184 atoms): 2,201 to 14,220 s each on 16 vCPUs (AMD EPYC, Intel Xeon).", "r²SCAN+rVV10 force constants by finite differences in the DFT code, 2 runs (3 to 28 atoms): 57 to 3,497 s each on 8 vCPUs (AMD EPYC, Intel Xeon)."]}